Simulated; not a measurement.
{"series": "Guests on O's site in Dy2O3 (Ia-3)", "what_changes": "the guest", "about": "These values are gathered from the members' own records, and the series may have further members that aren't given here. A pair of members is compared in the methods that have both. The methods disagree on it if two put it in opposite orders, each by more than any stated margin, and it's otherwise too close to tell if one is within that margin. Signs are counted likewise. A percentage is null where the mean size is within the margin. Agreement between methods doesn't show that they're right.", "quantities": [{"quantity": "the donor level, at which it stops being positive, in eV below the conduction-band bottom", "methods_and_checks": ["Each member is one guest atom in a supercell at one k-point, corrected for the cell's size, and usually by a larger cell in r²SCAN, which in narrow gaps has four. With VASP its structures were searched for in PBEsol and relaxed in r²SCAN, with rVV10 where that is named. The hybrids HSE06 and DD-RSH-CAM, in our DFT code, start mainly from those and from each other's, and r²SCAN's levels are set against HSE06's band edges, so the three aren't independent. Spin–orbit coupling is left out. Where an element has several sites, members may be on different ones. A value that isn't settled is left out, and the members' own records have further doubts. On 104 measured levels r²SCAN was 14% of the gap off on average, which passed our mark. It missed on 3d metals on a site and in Ge. On 105 measured levels HSE06 was 13% of the gap off on average, which passed our mark. It missed on 3d metals on a site, on interstitials and in Ge. On 98 measured levels DD-RSH-CAM was 16% of the gap off on average, which passed our mark. It missed on 3d metals on a site, on interstitials, in Ge, on single acceptors, on interstitial hydrogen and on 3d metals. The tests of the method as it's run here weren't blind: the calculation, and our rules for which values count, were refined after results on those cases had been seen, though nothing was fitted to them. In earlier blind tests against measurement, all three passed our mark on hydrogen and missed it on single donors, and r²SCAN passed it on 3d metals and missed it on single acceptors. A level in the gap is never negative, so the tally of signs says nothing here."], "members": [{"member": "H", "note": "It is (+1/−1) in HSE06 and DD-RSH-CAM. It isn't settled in r²SCAN.", "HSE06": 0.64, "DD-RSH-CAM": 0.98}, {"member": "B", "note": "It is (+2/0) in r²SCAN and HSE06.", "r²SCAN": 1.34, "HSE06": 1.29, "DD-RSH-CAM": 1.48}, {"member": "C", "note": "It is (+2/0) in r²SCAN and DD-RSH-CAM.", "r²SCAN": 2.48, "HSE06": 2.4, "DD-RSH-CAM": 2.7}, {"member": "N", "note": "It is (+2/0) in each method.", "r²SCAN": 3.85, "HSE06": 3.74, "DD-RSH-CAM": 4.05}, {"member": "F", "note": "It isn't settled in r²SCAN.", "HSE06": 0.46, "DD-RSH-CAM": 0.78}, {"member": "P", "note": "It is (+1/−1) in each method.", "r²SCAN": 2.03, "HSE06": 2.02, "DD-RSH-CAM": 2.32}, {"member": "S", "note": "It is (+2/0) in each method.", "r²SCAN": 3.77, "HSE06": 3.76, "DD-RSH-CAM": 4.08}, {"member": "Cl", "note": "It isn't settled in r²SCAN.", "HSE06": 0.7, "DD-RSH-CAM": 1.03}, {"member": "As", "note": "It is (+1/−1) in each method.", "r²SCAN": 2.04, "HSE06": 2.04, "DD-RSH-CAM": 2.35}, {"member": "Se", "note": "It is (+2/0) in HSE06 and DD-RSH-CAM. It rests on a trapped carrier's orbital in r²SCAN.", "r²SCAN": 3.51, "HSE06": 3.57, "DD-RSH-CAM": 3.91}, {"member": "Br", "note": "It isn't settled in r²SCAN.", "HSE06": 0.73, "DD-RSH-CAM": 1.06}], "agreement": {"margin": 0.05, "all methods": {"on_each_member's_sign": {"agree": 11, "disagree": 0}, "on_each_pair's_order": {"agree": 51, "disagree": 0, "too_close_to_tell": 4}}, "DD-RSH-CAM against HSE06": {"on_each_member's_sign": {"agree": 11, "disagree": 0}, "on_each_pair's_order": {"agree": 51, "disagree": 0, "too_close_to_tell": 4}, "mean_difference": 0.308, "mean_absolute_difference_as_percent_of_the_mean_size": 15.9, "mean_absolute_difference_in_changes_between_members_as_percent_of_their_mean_size": 2.5}, "r²SCAN against HSE06": {"on_each_member's_sign": {"agree": 7, "disagree": 0}, "on_each_pair's_order": {"agree": 19, "disagree": 0, "too_close_to_tell": 2}, "mean_difference": 0.0286, "mean_absolute_difference_as_percent_of_the_mean_size": 1.7, "mean_absolute_difference_in_changes_between_members_as_percent_of_their_mean_size": 5.7}}}, {"quantity": "the acceptor level, at which it turns negative, in eV above the valence-band top", "methods_and_checks": ["Each member is one guest atom in a supercell at one k-point, corrected for the cell's size, and usually by a larger cell in r²SCAN, which in narrow gaps has four. With VASP its structures were searched for in PBEsol and relaxed in r²SCAN, with rVV10 where that is named. The hybrids HSE06 and DD-RSH-CAM, in our DFT code, start mainly from those and from each other's, and r²SCAN's levels are set against HSE06's band edges, so the three aren't independent. Spin–orbit coupling is left out. Where an element has several sites, members may be on different ones. A value that isn't settled is left out, and the members' own records have further doubts. On 104 measured levels r²SCAN was 14% of the gap off on average, which passed our mark. It missed on 3d metals on a site and in Ge. On 105 measured levels HSE06 was 13% of the gap off on average, which passed our mark. It missed on 3d metals on a site, on interstitials and in Ge. On 98 measured levels DD-RSH-CAM was 16% of the gap off on average, which passed our mark. It missed on 3d metals on a site, on interstitials, in Ge, on single acceptors, on interstitial hydrogen and on 3d metals. The tests of the method as it's run here weren't blind: the calculation, and our rules for which values count, were refined after results on those cases had been seen, though nothing was fitted to them. In earlier blind tests against measurement, all three passed our mark on hydrogen and missed it on single donors, and r²SCAN passed it on 3d metals and missed it on single acceptors. A level in the gap is never negative, so the tally of signs says nothing here."], "members": [{"member": "H", "note": "It is (+1/−1) in HSE06 and DD-RSH-CAM. It isn't settled in r²SCAN.", "HSE06": 4.83, "DD-RSH-CAM": 5.75}, {"member": "B", "r²SCAN": 4.41, "HSE06": 4.33, "DD-RSH-CAM": 5.34}, {"member": "C", "r²SCAN": 3.43, "HSE06": 3.37, "DD-RSH-CAM": 4.42}, {"member": "N", "r²SCAN": 2.45, "HSE06": 2.37, "DD-RSH-CAM": 3.49}, {"member": "F", "note": "None is counted, though there may be one, in r²SCAN and HSE06.", "DD-RSH-CAM": 6.54}, {"member": "Si", "note": "It is (0/−2) in each method.", "r²SCAN": 4.8, "HSE06": 4.82, "DD-RSH-CAM": 5.81}, {"member": "P", "note": "It is (+1/−1) in each method.", "r²SCAN": 3.42, "HSE06": 3.44, "DD-RSH-CAM": 4.41}, {"member": "S", "r²SCAN": 5.19, "HSE06": 5.18, "DD-RSH-CAM": 6.11}, {"member": "Cl", "note": "None is counted, though there may be one, in r²SCAN.", "HSE06": 5.45, "DD-RSH-CAM": 6.44}, {"member": "As", "note": "It is (+1/−1) in each method.", "r²SCAN": 3.41, "HSE06": 3.42, "DD-RSH-CAM": 4.38}, {"member": "Se", "r²SCAN": 5.14, "HSE06": 5.14, "DD-RSH-CAM": 6.07}, {"member": "Br", "note": "None is counted, though there may be one, in r²SCAN.", "HSE06": 5.4, "DD-RSH-CAM": 6.39}], "agreement": {"margin": 0.05, "all methods": {"on_each_member's_sign": {"agree": 11, "disagree": 0}, "on_each_pair's_order": {"agree": 49, "disagree": 0, "too_close_to_tell": 6}}, "HSE06 against DD-RSH-CAM": {"on_each_member's_sign": {"agree": 11, "disagree": 0}, "on_each_pair's_order": {"agree": 49, "disagree": 0, "too_close_to_tell": 6}, "mean_difference": -0.987, "mean_absolute_difference_as_percent_of_the_mean_size": 18.5, "mean_absolute_difference_in_changes_between_members_as_percent_of_their_mean_size": 5.7}, "r²SCAN against DD-RSH-CAM": {"on_each_member's_sign": {"agree": 8, "disagree": 0}, "on_each_pair's_order": {"agree": 24, "disagree": 0, "too_close_to_tell": 4}, "mean_difference": -0.972, "mean_absolute_difference_as_percent_of_the_mean_size": 19.4, "mean_absolute_difference_in_changes_between_members_as_percent_of_their_mean_size": 4.5}}}, {"quantity": "formation energy from the elements at 0 K, with the Fermi level in mid-gap, in eV", "methods_and_checks": ["The guest comes from its element at 0 K, and any atom that it replaces returns to its own, so no compound limits their chemical potentials. The Fermi level is in the middle of HSE06's gap, and each method has its own lowest charge there. The elements have r²SCAN's structures and magnetic orders in each method, but for weak moments and moves worth under 0.05 eV, and any change that r²SCAN found in a larger supercell is added in each. Unless it's noted otherwise, the r²SCAN and rev-vdW-DF2 values are VASP's, shifted by our DFT code's difference from it on single points in r²SCAN. The HSE06 value comes from the same code and supercells as its levels, with no dispersion forces. The rev-vdW-DF2 value comes from single points in VASP on r²SCAN's structures and spins, at each charge within 0.5 eV of the lowest in r²SCAN. HSE06's and rev-vdW-DF2's formation energies haven't been checked against measurements."], "members": [{"member": "H", "r²SCAN": 3.99, "rev-vdW-DF2": 4.05}, {"member": "B", "note": "The shift of VASP's values is 0.27 eV downwards.", "r²SCAN": 5.63, "rev-vdW-DF2": 5.8}, {"member": "C", "note": "The shift of VASP's values is 0.21 eV downwards.", "r²SCAN": 8.66, "rev-vdW-DF2": 8.84}, {"member": "N", "r²SCAN": 5.32, "rev-vdW-DF2": 5.17}, {"member": "F", "r²SCAN": -1.22, "rev-vdW-DF2": -0.99}, {"member": "Si", "note": "The shift of VASP's values is 0.35 eV downwards.", "r²SCAN": 5.92, "rev-vdW-DF2": 6.24}, {"member": "P", "note": "The shift of VASP's values is 0.31 eV downwards.", "r²SCAN": 6.49, "rev-vdW-DF2": 6.42}, {"member": "S", "note": "The shift of VASP's values is 0.34 eV downwards.", "r²SCAN": 3.76, "rev-vdW-DF2": 3.79}, {"member": "Cl", "note": "The shift of VASP's values is 0.27 eV downwards.", "r²SCAN": 2.37, "rev-vdW-DF2": 2.42}, {"member": "As", "note": "The shift of VASP's values is 0.35 eV downwards.", "r²SCAN": 6.99, "rev-vdW-DF2": 6.92}, {"member": "Se", "note": "The shift of VASP's values is 0.39 eV downwards.", "r²SCAN": 4.85, "rev-vdW-DF2": 4.95}, {"member": "Br", "note": "The shift of VASP's values is 0.31 eV downwards.", "r²SCAN": 3.99, "rev-vdW-DF2": 4.1}], "agreement": {"margin": 0.1, "rev-vdW-DF2 against r²SCAN": {"on_each_member's_sign": {"agree": 12, "disagree": 0}, "on_each_pair's_order": {"agree": 65, "disagree": 0, "too_close_to_tell": 1}, "mean_difference": 0.08, "mean_absolute_difference_as_percent_of_the_mean_size": 2.6, "mean_absolute_difference_in_changes_between_members_as_percent_of_their_mean_size": 5.7}}}, {"quantity": "its charge with the Fermi level in mid-gap", "methods_and_checks": ["Each member is one guest atom in a supercell at one k-point, corrected for the cell's size, and usually by a larger cell in r²SCAN, which in narrow gaps has four. With VASP its structures were searched for in PBEsol and relaxed in r²SCAN, with rVV10 where that is named. The hybrids HSE06 and DD-RSH-CAM, in our DFT code, start mainly from those and from each other's, and r²SCAN's levels are set against HSE06's band edges, so the three aren't independent. Spin–orbit coupling is left out. Where an element has several sites, members may be on different ones. A value that isn't settled is left out, and the members' own records have further doubts. On 104 measured levels r²SCAN was 14% of the gap off on average, which passed our mark. It missed on 3d metals on a site and in Ge. On 105 measured levels HSE06 was 13% of the gap off on average, which passed our mark. It missed on 3d metals on a site, on interstitials and in Ge. On 98 measured levels DD-RSH-CAM was 16% of the gap off on average, which passed our mark. It missed on 3d metals on a site, on interstitials, in Ge, on single acceptors, on interstitial hydrogen and on 3d metals. The tests of the method as it's run here weren't blind: the calculation, and our rules for which values count, were refined after results on those cases had been seen, though nothing was fitted to them. In earlier blind tests against measurement, all three passed our mark on hydrogen and missed it on single donors, and r²SCAN passed it on 3d metals and missed it on single acceptors. In the tallies, a charge of 0 or two equal charges count as too close to tell."], "members": [{"member": "H", "r²SCAN": 1.0, "HSE06": 1.0, "DD-RSH-CAM": 1.0}, {"member": "B", "r²SCAN": 3.0, "HSE06": 4.0, "DD-RSH-CAM": 4.0}, {"member": "C", "r²SCAN": 2.0, "HSE06": 2.0, "DD-RSH-CAM": 4.0}, {"member": "N", "r²SCAN": -1.0, "HSE06": -1.0, "DD-RSH-CAM": 0.0}, {"member": "F", "r²SCAN": 1.0, "HSE06": 1.0, "DD-RSH-CAM": 1.0}, {"member": "Si", "r²SCAN": 4.0}, {"member": "P", "r²SCAN": 1.0, "HSE06": 1.0, "DD-RSH-CAM": 5.0}, {"member": "S", "r²SCAN": 0.0, "HSE06": 0.0, "DD-RSH-CAM": 0.0}, {"member": "Cl", "r²SCAN": 1.0, "HSE06": 1.0, "DD-RSH-CAM": 1.0}, {"member": "As", "r²SCAN": 1.0, "HSE06": 1.0, "DD-RSH-CAM": 1.0}, {"member": "Se", "r²SCAN": 0.0, "HSE06": 0.0, "DD-RSH-CAM": 0.0}, {"member": "Br", "r²SCAN": 1.0, "HSE06": 1.0, "DD-RSH-CAM": 1.0}], "agreement": {"all methods": {"on_each_member's_sign": {"agree": 8, "disagree": 0, "too_close_to_tell": 3}, "on_each_pair's_order": {"agree": 34, "disagree": 2, "too_close_to_tell": 19}}, "HSE06 against r²SCAN": {"on_each_member's_sign": {"agree": 9, "disagree": 0, "too_close_to_tell": 2}, "on_each_pair's_order": {"agree": 39, "disagree": 0, "too_close_to_tell": 16}, "mean_difference": 0.0909, "mean_absolute_difference_as_percent_of_the_mean_size": 8.3, "mean_absolute_difference_in_changes_between_members_as_percent_of_their_mean_size": 16.1}, "DD-RSH-CAM against r²SCAN": {"on_each_member's_sign": {"agree": 8, "disagree": 0, "too_close_to_tell": 3}, "on_each_pair's_order": {"agree": 34, "disagree": 2, "too_close_to_tell": 19}, "mean_difference": 0.727, "mean_absolute_difference_as_percent_of_the_mean_size": 66.7, "mean_absolute_difference_in_changes_between_members_as_percent_of_their_mean_size": 106.5}}}, {"quantity": "the distance from the guest to its nearest atom at that charge, in Å", "methods_and_checks": ["It is VASP's, in the first supercell, after a search in PBEsol, and wasn't checked against measurement. Each functional relaxes from the last one's structure, and stops once it's predicted to gain under 8 meV more (16 in r²SCAN, after its first step), so distances may be a few hundredths of an Å off its own minimum, or still the last one's."], "members": [{"member": "H", "r²SCAN": 2.34}, {"member": "B"}, {"member": "C", "r²SCAN": 1.34}, {"member": "N", "r²SCAN": 2.21}, {"member": "F", "r²SCAN": 2.35}, {"member": "Si"}, {"member": "P", "r²SCAN": 1.76}, {"member": "S", "r²SCAN": 2.47}, {"member": "Cl", "r²SCAN": 2.51}, {"member": "As", "r²SCAN": 1.92}, {"member": "Se", "r²SCAN": 2.56}, {"member": "Br", "r²SCAN": 2.57}]}]}